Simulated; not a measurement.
{"formula": "Ca2PdAg", "space_group": "Fm-3m", "property": "Bader charges", "method": {"name": "r²SCAN, with Bader's analysis of the density", "program": "our DFT code", "known_error": "In our tests on over 100 crystals, our DFT code's and VASP's mean charges of an element differed by 0.01 e in the median, and by about 0.3 e at most, in perchlorates, where our DFT code's match a calculation with all the electrons."}, "notes": ["A Bader charge is not an oxidation state: in a salt it's usually smaller, and in an alloy it also counts how the atoms share the space.", "Our own script averages the atoms' charges, and gives any maximum of the density on a bond between two like atoms of a non-metal or metalloid to those atoms.", "Electrons between the atoms, as in an electride, count as an atom's unless the density has a maximum there."], "caution": "The crystal's structure or ground state is in some doubt; see the notes after the results.", "structure": {"cell": {"a": 7.189}, "sites": [["Ca", "8c", 0.25, 0.25, 0.25], ["Pd", "4a", 0, 0, 0], ["Ag", "4b", 0.5, 0.5, 0.5]], "relaxed_in": "r²SCAN", "starting_structure": "a calculated one from the Alexandria database"}, "values": {"mean_charges_e": {"Ca": 1.34, "Pd": -1.55, "Ag": -1.13}, "mean_basin_volumes_Å3": {"Ca": 14.3, "Pd": 33.3, "Ag": 31.0}}, "ground_state": {"method": "r²SCAN", "program": "our DFT code", "energy_above_hull_meV_per_atom": 32, "magnetic_order": "none"}, "notes_on_the_results": {"notes": ["The remaining notes are on the crystal's structure and ground state.", "The crystal lies 32 meV per atom above another structure of this formula, one from Alexandria in space group P2_1/m."]}, "run_times": {"this_property": ["Our DFT code, r²SCAN single point with Bader charges (4 atoms, 13×13×13 k-mesh): 14 s on 4 vCPUs (Intel Xeon)."]}}